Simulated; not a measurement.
{"formula": "CaGe2O5", "space_group": "P-1", "property": "spin–orbit splittings at the band edges", "method": {"name": "r²SCAN with spin–orbit coupling", "program": "dft", "known_error": "In our tests on 11 semiconductors with no atom heavier than tellurium, r²SCAN's split-off energies were typically 5% under the measured ones (in Carrier and Wei, arXiv:cond-mat/0403409), while its gaps are usually too narrow, and its spin splittings have had only one test against measurement (Sakano et al., arXiv:1205.3005)."}, "notes": ["The bands, and so the gap, were made self-consistent with spin–orbit coupling, with no atom moved.", "The crystal has an inversion, which with time reversal keeps every level twofold, so no band's spins are split.", "Coordinates of k are in the reciprocal axes of the conventional cell.", "The remaining notes are on the crystal's structure and ground state.", "The gap in r²SCAN is typically 20 to 30% too narrow, by our tests."], "values": {"r²SCAN_gap_without_the_coupling_eV": 3.47, "r²SCAN_gap_with_the_coupling_eV": 3.47, "valence_top_at": "near k = (0.16, 0.16, −0.2)", "conduction_bottom_at": "Γ", "valence_spin_splitting_meV": 0, "valence_spin_splitting_coefficient_α_eV_Å": 0, "conduction_spin_splitting_meV": 0, "conduction_spin_splitting_coefficient_α_eV_Å": 0}, "structure": {"cell": {"a": 5.423, "b": 5.535, "c": 6.882, "alpha": 105.18, "beta": 101.94, "gamma": 106.74}, "sites": [["Ca", "2i", 0.3388, 0.6808, 0.2307], ["Ge", "1a", 0, 0, 0], ["Ge", "1b", 0, 0, 0.5], ["Ge", "2i", 0.3113, 0.6807, 0.742], ["O", "2i", 0.068, 0.9298, 0.2459], ["O", "2i", 0.0786, 0.685, 0.8848], ["O", "2i", 0.2597, 0.3571, 0.5811], ["O", "2i", 0.3, 0.8868, 0.5889], ["O", "2i", 0.3778, 0.2345, 0.0655]], "relaxed_in": "r²SCAN", "starting_structure": "a measured one from the Crystallography Open Database"}, "ground_state": {"method": "r²SCAN", "program": "dft", "energy_above_hull_meV_per_atom": 0, "magnetic_order": "none"}, "notes_on_the_results": {"notes": ["Without the coupling, neither edge is a threefold level that lies clear of the other bands, so no split-off energy is given."]}, "run_times": {"this_property": ["r²SCAN+SOC single point with band energies (16 atoms, 60 k-points, with a search for the band edges): 6.3 min on 16 vCPUs (Intel Xeon)."]}}